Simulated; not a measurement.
{"step": "Si–Si + HF → Si–F + H–Si", "site": "a vacancy of O", "place": "0.3 Å into the Si₀.₇₅Ge₀.₂₅ from interface 1, the upper (001) face of Si₀.₇₅Ge₀.₂₅ under SiO₂", "stack": "HfO₂/SiO₂ on Si₀.₇₅Ge₀.₂₅(001)", "series": ["the reactions of one O vacancy (at O99, a vacancy of O) in a stack of HfO₂/SiO₂ on Si₀.₇₅Ge₀.₂₅(001), by the reagent", "the step Si–Si + HF → Si–F + H–Si, at the O vacancy of amorphous SiO₂ in a stack of HfO₂/SiO₂ on Si₀.₇₅Ge₀.₂₅(001), by its depth at interface 1, the upper (001) face of Si₀.₇₅Ge₀.₂₅ under SiO₂", "Si–Si + HF → Si–F + H–Si, at the vacancy that O99 leaves in a stack of HfO₂/SiO₂ on Si(001), and in stacks of the same bonding, by the channel's share of Ge"], "model": "The clean cell has 289 atoms and is 10.9 × 10.9 Å in the plane. It repeats 16 Å of Si₀.₇₅Ge₀.₂₅, 6 Å of amorphous SiO₂, 10 Å of amorphous HfO₂ and 6 Å of amorphous SiO₂, with no vacuum. The cell is a periodic stack of 16 Å of Si₀.₇₅Ge₀.₂₅(001), at Si's r²SCAN lattice in the plane, and 10 Å of amorphous HfO₂, of about 9.5 g/cm³, with 6 Å of amorphous SiO₂ between them on each side. The alloy is ordered, and its outermost plane on each face is all Si. The channel's two faces have 24 Si–O and 4 Si–H bonds, and 2 Si–Si between their own atoms. The film has just enough oxygen to close every shell. The learned potentials NEP89 and PET-MAD melted the film and cooled it over about 160 ps, with restraints that kept the faces' chosen bonds, the layers and a small dipole, and kept it from crystallising. It was chosen from several such quenches for a clean gap and a weak field in the channel, in r²SCAN, as HfO₂/SiO₂ on Si(001), whose elements were then changed. r²SCAN made and undid 12 defects in it, to let it settle, and relaxed its atoms and its period. A real interface has many local structures, and this is only one model.", "method": "Plane-wave PAW DFT in our DFT code, with waves that fade out about a cutoff of 510 eV and end at 561, the one k-point (¼, ¼, ¼) and 0.01 eV of Gaussian smearing. A model of springs sketched routes for this step, with its possible partners and the sides from which they meet. A learned potential followed those, and proposed 3 routes. The meta-GGA r²SCAN took a single point at each one's top, and relaxed the ends of each, with all atoms free in a fixed lattice. It ran a climbing-image nudged elastic band of five inner images on 2 of them, and the one with about the lowest top is given, with a preference for the named bonds and for low ends. The screened hybrid HSE06 then relaxed that route's ends and band again. The values in the double range-separated hybrid HISS are single points on HSE06's structures. The values in r²SCAN+rVV10 and the GGA RPBE are single points on r²SCAN's structures. The periodic images of each stage's fitted dipole are removed by this study's own model of layered dielectrics. Every functional's start, top and end were solved with a search for lower electronic states. This is one step at one site of one model, and another mechanism can be lower. The energies have no vibrations, tunnelling or temperature.", "known_errors": "Against 10 measured activation energies of H₂'s reaction with dangling bonds and of the H's loss, with zero-point terms, HSE06 was 0.35 eV off on average (16% of their size). That missed our marks, but beat predicting no change between like cases. The others' mean misses were: HISS 0.36 eV (17%), r²SCAN 0.39 eV (18%). At the Si and Ge of a channel, its barriers counted from H₂ in the gas were on average 0.33 eV too low (21%), and its energies to free an H atom 0.48 eV too high (18%). Some of the measured barriers count from H₂ dissolved in the oxide, which could move that first error by 0.1 eV (6%) either way. Those are all in Si, SiGe, SiC or SiO₂, and no other material's, passivant's or step's energy was checked. In 162 cases drawn at random, a wider search from another seed found a top over 0.1 eV lower in r²SCAN for 11, by up to 1.05 eV (65% of its barrier). In 124 cases, VASP's r²SCAN barrier on the same structures differed by 0.01 eV on average (0.9%). A site alone was relaxed once from the clean stack's structure, with no search for lower forms. ", "conventions": "The reaction energy is the end's less the start's. Each is this route's own local minimum, with the reactants or the products side by side, and their lowest form can lie well under it. Atoms keep their numbers in the clean stack, but for added ones and the site's own H, which follow those, and z runs across the layers. Each near atom is given in one periodic image, so a bond may cross the cell's edge. An IAO charge is an atom's charge in our DFT code's intrinsic atomic orbitals.", "bonds_in_HSE06": {"broken": ["Si95–Si96", "F290–H291"], "formed": ["Si95–F290", "Si96–H291"]}, "barrier_eV": {"HSE06": 1.31, "HISS": 1.41, "r²SCAN": 1.15, "r²SCAN+rVV10": 1.17, "RPBE": 1.06}, "reverse_barrier_eV": {"HSE06": 1.76, "HISS": 1.91, "r²SCAN": 1.69, "r²SCAN+rVV10": 1.67, "RPBE": 1.58}, "reaction_energy_eV": {"HSE06": -0.45, "HISS": -0.5, "r²SCAN": -0.54, "r²SCAN+rVV10": -0.51, "RPBE": -0.52}, "eV over the neutral site alone and HF in the gas": {"start": {"HSE06": 0.36, "HISS": 0.32, "r²SCAN": 0.11, "r²SCAN+rVV10": -0.07, "RPBE": 0.82}, "top": {"HSE06": 1.68, "HISS": 1.73, "r²SCAN": 1.26, "r²SCAN+rVV10": 1.09, "RPBE": 1.88}, "end": {"HSE06": -0.08, "HISS": -0.18, "r²SCAN": -0.43, "r²SCAN+rVV10": -0.58, "RPBE": 0.3}}, "agreement_of_the_functionals": {"spread_of_the_barrier": "0.35 eV, or 27% of HSE06's barrier", "all_give_the_reaction_energy_one_sign": true}, "paths": {"HSE06": {"distance_along_it_angstrom": [0.0, 0.81, 1.68, 2.26, 3.19, 4.3, 5.19], "uncorrected_energy_eV": [0.0, 0.11, 0.55, 0.67, 1.32, -0.21, -0.45], "lengths_angstrom": {"Si95–Si96": [2.52, 2.52, 2.6, 2.7, 3.02, 3.27, 3.35], "Si95–F290": [2.6, 2.6, 2.72, 2.76, 2.36, 1.7, 1.66], "Si96–H291": [2.99, 2.99, 2.35, 2.12, 1.73, 1.54, 1.53], "F290–H291": [0.97, 0.95, 0.93, 0.94, 1.3, 2.03, 2.12]}}, "r²SCAN": {"distance_along_it_angstrom": [0.0, 0.66, 1.41, 2.01, 2.81, 3.81, 4.76], "uncorrected_energy_eV": [0.0, 0.18, 0.58, 0.66, 1.16, -0.15, -0.54], "lengths_angstrom": {"Si95–Si96": [2.52, 2.55, 2.62, 2.74, 3.02, 3.23, 3.28], "Si95–F290": [2.61, 2.6, 2.77, 2.76, 2.43, 1.75, 1.67], "Si96–H291": [3.0, 2.78, 2.26, 2.09, 1.74, 1.55, 1.55], "F290–H291": [0.98, 0.94, 0.93, 0.96, 1.32, 1.96, 2.14]}}}, "hydrogen's_vibrations_in_r²SCAN": {"moving_atoms_with_all_others_held": ["H291"], "harmonic_modes_per_cm": {"start": [807, 1069, 2836], "top": ["974i", 770, 1464], "end": [627, 1066, 1710]}, "zero_point_energy_to_add_eV": {"barrier": {"H": -0.154, "D": -0.109}, "reverse_barrier": {"H": -0.072, "D": -0.051}, "reaction_energy": {"H": -0.081, "D": -0.057}}}, "rates": {"about": "Estimates as (kT/h) exp(−barrier/kT), with any zero-point term above, and with no entropy or tunnelling. They are for atoms that already lie as at that end, so the supply of a reactant isn't in them. A barrier under 0.15 eV has none, nor has a path with no top between its ends, or an end that is held or that lies over a dip. The isotope ratio is from the harmonic partition functions of the modes above. An error of 0.1 eV is a factor of 18 at 125 °C, and of 6 at 400 °C.", "forward at 125 °C": {"log10_per_second": {"HSE06": -1.7, "HISS": -3.0, "r²SCAN": 0.3, "r²SCAN+rVV10": 0.1, "RPBE": 1.5}, "spread_in_decades": 4.5, "rate_over_that_with_D_for_every_moving_H": 3.8}, "forward at 400 °C": {"log10_per_second": {"HSE06": 4.5, "HISS": 3.7, "r²SCAN": 5.7, "r²SCAN+rVV10": 5.5, "RPBE": 6.4}, "spread_in_decades": 2.7, "rate_over_that_with_D_for_every_moving_H": 2.3}, "reverse at 125 °C": {"log10_per_second": {"HSE06": -8.4, "HISS": -10.3, "r²SCAN": -7.6, "r²SCAN+rVV10": -7.3, "RPBE": -6.2}, "spread_in_decades": 4.1, "rate_over_that_with_D_for_every_moving_H": 2.0}, "reverse at 400 °C": {"log10_per_second": {"HSE06": 0.5, "HISS": -0.6, "r²SCAN": 1.0, "r²SCAN+rVV10": 1.2, "RPBE": 1.9}, "spread_in_decades": 2.5, "rate_over_that_with_D_for_every_moving_H": 1.6}}, "electrons_in_HSE06": {"gap of Si₀.₇₅Ge₀.₂₅, eV": 0.91, "start": {"iao_charges": {"F290": -0.49, "H291": 0.44, "Si96": 0.57, "Si95": 0.6}}, "top": {"iao_charges": {"F290": -0.61, "H291": 0.12, "Si96": 0.66, "Si95": 0.78}}, "end": {"iao_charges": {"F290": -0.57, "H291": -0.17, "Si96": 0.77, "Si95": 1.08}}}, "ends_in_HSE06": {"start": [{"atom": "F290", "bonds_angstrom": {"H291": 0.968}}, {"atom": "H291", "bonds_angstrom": {"F290": 0.968}}, {"atom": "Si96", "bonds_angstrom": {"O107": 1.693, "Si88": 2.389, "Ge87": 2.451, "Si95": 2.516}, "bond_angles_degrees": [99.5, 101.9, 106.2, 109.5, 116.6, 121.2]}, {"atom": "Si95", "bonds_angstrom": {"O106": 1.653, "Si84": 2.372, "Si85": 2.406, "Si96": 2.516}, "bond_angles_degrees": [102.3, 103.8, 108.1, 109.4, 116.2, 116.7]}], "end": [{"atom": "F290", "bonds_angstrom": {"Si95": 1.657}}, {"atom": "H291", "bonds_angstrom": {"Si96": 1.527}}, {"atom": "Si96", "bonds_angstrom": {"H291": 1.527, "O107": 1.648, "Si88": 2.363, "Ge87": 2.414}, "bond_angles_degrees": [82.0, 107.7, 108.2, 108.8, 114.4, 129.4]}, {"atom": "Si95", "bonds_angstrom": {"O106": 1.64, "F290": 1.657, "Si85": 2.378, "Si84": 2.444}, "bond_angles_degrees": [88.8, 95.0, 96.0, 106.0, 132.3, 147.3]}]}, "near_atoms_in_HSE06_angstrom": {"start": {"H291": [1.28, -0.8, 1.4], "F290": [0.43, -1.05, 1.01], "Si96": [0.45, 1.39, -0.46], "Si95": [-1.45, -0.25, -0.6], "O107": [1.14, 1.63, 1.07], "O106": [-2.15, -0.69, 0.83], "Si85": [-0.5, -2.03, -1.91], "Si88": [2.13, 0.6, -1.97], "O97": [2.41, -2.2, -0.3], "O129": [2.48, -0.36, 2.12], "Si175": [2.17, 1.27, 2.27], "Si160": [-2.14, -1.54, 2.2], "Si94": [1.19, -3.22, -0.76], "Ge80": [0.83, -0.75, -3.45], "Si91": [3.41, -1.01, -0.88], "O220": [-1.13, -2.8, 2.13], "Ge87": [-0.53, 3.25, -1.72], "Si84": [-3.23, 0.71, -1.84], "O169": [-1.52, -0.65, 3.41], "O105": [0.62, -3.96, 0.58], "Si251": [0.33, -3.51, 2.1], "O237": [1.73, -2.79, 2.61], "H102": [4.14, -0.38, 0.24], "O242": [1.48, 1.5, 3.74], "Ge79": [-1.86, 1.97, -3.35], "Si217": [3.01, -1.79, 2.79], "Si93": [-2.49, 4.2, -0.68], "O100": [3.62, 4.06, 0.6]}, "top, those over 0.1 Å from the start": {"H291": [0.0, 0.0, 0.0], "F290": [0.27, -1.05, 0.71], "Si96": [0.66, 1.54, -0.46], "Si95": [-1.59, -0.47, -0.61], "O107": [1.25, 1.77, 1.07], "O106": [-2.33, -0.73, 0.82], "O129": [2.58, -0.29, 2.12]}, "end, those over 0.1 Å from the start": {"H291": [-0.59, 1.09, -0.56], "F290": [-0.12, -0.71, 0.46], "Si96": [0.77, 1.78, -0.51], "Si95": [-1.51, -0.67, -0.44], "O107": [1.28, 1.82, 1.05], "O106": [-2.51, -0.91, 0.83], "Si85": [-0.49, -2.17, -1.98], "Si160": [-2.3, -1.65, 2.26], "Ge87": [-0.42, 3.46, -1.77], "Si84": [-3.07, 0.68, -1.75], "O169": [-1.63, -0.71, 3.39], "O237": [1.61, -2.74, 2.56], "Ge79": [-1.76, 1.99, -3.28], "Si217": [2.91, -1.75, 2.73]}}, "other_routes_in_r²SCAN": ["Its top lies 0.05 eV under the given one's, and in it O169–H291 also breaks and F290–H291 doesn't change as named."], "run_times": ["r²SCAN relaxation in our DFT code (289 atoms): 197 s on 16 vCPUs (AMD EPYC).", "r²SCAN single point with a search for lower states in our DFT code, 5 runs (288 to 290 atoms): 242 to 878 s each on 32 vCPUs (AMD EPYC, AMD EPYC 9755, Intel Xeon).", "sketches of the reaction's routes from a model of springs: 4 s on 2 vCPUs (AMD EPYC).", "searches for saddles and their ends with a learned potential, and not DFT (290 atoms): 20 s on one shared H100.", "r²SCAN single point in our DFT code, 3 runs (290 atoms): 179 to 240 s each on 16 vCPUs (AMD EPYC 9755, Intel Xeon).", "r²SCAN relaxation of a reaction's end in our DFT code, 7 runs (288 to 290 atoms): 209 to 653 s each on 16 vCPUs (AMD EPYC, AMD EPYC 9755, AMD EPYC 9R45, Intel Xeon, Intel Xeon 6975P-C).", "r²SCAN elastic band in our DFT code, 2 runs (290 atoms): 2,332 to 2,484 s each on 32 vCPUs (Intel Xeon).", "HSE06 relaxation in our DFT code (289 atoms): 642 s on 32 vCPUs (AMD EPYC).", "HSE06 single point with a search for lower states in our DFT code (289 atoms): 87 s on one H200.", "HSE06 relaxation of a reaction's end in our DFT code, 2 runs (290 atoms): 438 to 841 s each on 32 vCPUs (AMD EPYC, Intel Xeon).", "HSE06 elastic band in our DFT code (290 atoms): 212 s on one H100.", "HSE06 single point with a search for lower states in our DFT code, 4 runs (288 to 290 atoms): 84 to 94 s each on one H100.", "HSE06 relaxation of a reaction's end in our DFT code (288 atoms): 29 s on one H100.", "HISS single point with a search for lower states in our DFT code, 5 runs (288 to 290 atoms): 102 to 119 s each on one H100.", "RPBE single point with a search for lower states in our DFT code, 5 runs (288 to 290 atoms): 91 to 146 s each on 32 vCPUs (AMD EPYC, Intel Xeon).", "r²SCAN+rVV10 single point with a search for lower states in our DFT code, 5 runs (288 to 290 atoms): 119 to 342 s each on 32 vCPUs (AMD EPYC, Intel Xeon).", "r²SCAN displacements of hydrogen in our DFT code, 3 runs (290 atoms): 599 to 1,542 s each on 16 vCPUs (Intel Xeon, Intel Xeon 6975P-C)."]}